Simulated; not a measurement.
{"formula": "Ti4SnSb2", "space_group": "I-42d", "property": "magnetic moments under pressure", "method": {"name": "r²SCAN, from cells of slightly less and more volume with the shape and atoms relaxed, at 0 K", "program": "dft", "known_error": "In our tests of r²SCAN on three strongly magnetic metals, the net moment's fall with pressure was within 12% of the measured one in two of them, but three times too small in YFe₂, and in 29 crystals whose d ln m/d ln V was 1 or more, another meta-GGA found no magnetic order in half, and typically differed by a factor of two in the rest."}, "notes": ["The values leave out spin–orbit coupling."], "caution": "The crystal's structure or ground state is in some doubt; see the notes after the results.", "structure": {"cell": {"a": 8.211, "c": 8.195}, "sites": [["Ti", "16e", 0.0812, 0.1674, 0.2963], ["Sn", "4a", 0, 0, 0], ["Sb", "8d", 0.3723, 0.25, 0.125]], "relaxed_in": "r²SCAN", "starting_structure": "a calculated one from the Alexandria database"}, "values": {"log_moment_slope_with_log_volume": null, "hydrostatic_bulk_modulus_GPa": 70.6}, "ground_state": {"method": "r²SCAN", "program": "dft", "energy_above_hull_meV_per_atom": 44, "magnetic_order": "antiferromagnetic", "kind_of_order_is_decided_in_this_method": false}, "notes_on_the_results": {"notes": ["With 2% less and more volume (steps of 0.02 in ln V), and the shape and atoms relaxed, in the same magnetic order, the pressure changes by +1.35 and −1.48 GPa, which is a bulk modulus of 70.6 GPa. Each 1% of volume changes a by 0.34% and c by 0.32%.", "The moments are lost when squeezed, so no slope is given. From the squeezed cell to the stretched one, the integral of the spin density's size is 0.000, 0.365 and 0.477 μB per atom.", "The remaining notes are on the crystal's structure and ground state.", "The magnetic order is undecided, since the lowest states are too close to rank with confidence. Only some starts reach its moments, and DFT often gives such a metal moments that the real one lacks, so this one's may not be real."]}, "run_times": {"this_property": ["r²SCAN relaxation in a fixed cell, 9 runs (14 atoms, 7×7×7 k-mesh, spin-polarised): from 73 s (1 step) to 10 min (4 steps) on 16 vCPUs (Intel Xeon), summing to 31 min."]}}